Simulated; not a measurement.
{"formula": "ZrO2", "space_group": "P2_1/c", "property": "barrier to an ion's migration", "of": {"ion": "O", "charge": -2, "mechanism": "vacancy", "path": "the easiest that leads in all three directions"}, "method": {"name": "r²SCAN in a supercell, on paths from nudged elastic bands in the learned potential PET-MAD", "program": "The DFT code, with UPET 0.3.1 and ASE 3.30 for the paths", "known_error": "For doubly charged ions in crystals without moments we have compared only four barriers with measurements, which plain r²SCAN missed by 0.1 to 0.3 eV, three of them too low."}, "notes": ["The barrier is the least energy, above the lowest form of one isolated vacancy, at which the hops that were found join into one network in three directions. The energy to make the vacancy, its binding to other defects, and zero-point motion are left out.", "The supercell has 48 atoms and repeats every 8.6 Å, with the crystal's lattice held. The vacancy is made by removing O²⁻, against a uniform background charge, so no polaron goes with it.", "The potential's own values come from structures that the learned potential PET-MAD relaxed and DFT didn't. The potential was trained on r²SCAN, and has no notion of charge.", "An element's sites are numbered in the order in which the structure lists them.", "Fixed settings of the search for hops, unless a run says otherwise: BFGS relaxes the defect's forms to 0.015 eV/Å or for 150 steps, whichever comes first. A band starts with 5 to 9 images between its ends, and has springs of 1 eV/Å² and the improved tangent. FIRE moves it to 0.3 eV/Å or for 25 steps, and then, with its top image climbing and looser limits for the others, to 0.04 eV/Å or for 80 steps. A band that passes a resting place is split there. A top image that hasn't settled is then moved on its own, by BFGS. A hop is given up if its ends relax to other places, if over 0.12 eV/Å is left on its top image, or if an atom jumps over 2.2 Å between images. In a larger cell BFGS relaxes each form and saddle to 0.01 eV/Å or for 110 steps, with a saddle kept from moving along its band. Any band still running 120 minutes into the search is stopped, and so is any relaxation at 180 minutes.", "Fixed settings of DFT's correction of a hop: it takes up to 10 quasi-Newton steps, which start from the potential's force constants and move no atom over 0.2 Å. They end once the next is predicted to change the energy by under 0.02 eV, or 0.06 after the last that is allowed, and that change is added. A saddle whose first forces reach 0.15 eV/Å (rms) is also tested by a step off it.", "The remaining notes are on the crystal's structure and ground state.", "The gap in r²SCAN is typically 20 to 30% too narrow, by our tests."], "caution": "Some of these results are doubtful; see the notes after them.", "values": {"barrier_in_all_three_directions_eV": 1.21, "hops_calculated_in_DFT": [{"between": "O2 and O2", "length_Å": 2.8, "direction": "in the bc plane", "saddle_above_the_lowest_form_eV": 0.79}, {"between": "O2 and O2", "length_Å": 2.58, "saddle_above_the_lowest_form_eV": 0.93}, {"between": "O2 and O1", "length_Å": 2.55, "saddle_above_the_lowest_form_eV": 0.95}, {"between": "O1 and O1", "length_Å": 2.59, "saddle_above_the_lowest_form_eV": 1.21}], "energy_above_the_lowest_form_eV": {"O2": 0.0, "O1": 0.85}, "neighbours_of_the_moving_ion": {"at_the_limiting_saddle": "2 Zr at 2.00 Å and 8 O at 2.82 to 3.22 Å", "nearest_other_atom_there": "Zr at 3.05 Å", "nearest_Zr_there_had_they_not_moved": "1.79 Å", "nearest_Zr_when_it_is_on_its_lattice_site": "4 at 2.15 to 2.27 Å"}, "by_the_learned_potential_alone": {"barrier_in_all_three_directions_without_size_correction_eV": null, "energies_along_the_limiting_hop_without_size_correction_eV": [0.47, 0.85, 1.17, 1.36, 1.16, 0.85, 0.47], "limiting_hop_bows_by_Å": 0.0}}, "structure": {"cell": {"a": 5.154, "b": 5.226, "c": 5.332, "beta": 99.41}, "sites": [["Zr", "4e", 0.2239, 0.0422, 0.2903], ["O", "4e", 0.0503, 0.7428, 0.5224], ["O", "4e", 0.4313, 0.1673, 0.6551]], "relaxed_in": "r²SCAN", "starting_structure": "a measured one from the Crystallography Open Database"}, "ground_state": {"method": "r²SCAN", "program": "dft", "energy_above_hull_meV_per_atom": 0, "magnetic_order": "none"}, "notes_on_the_results": {"notes": ["As the potential relaxes it in this supercell, without DFT, the vacancy is lowest at O2. It is 0.47 eV higher at O1.", "The barrier isn't corrected for the strain between the defect and its periodic copies, which is often worth 0.1 eV. The potential's correction, from a cell of 288 atoms (16.0 Å), wasn't applied, since the potential is too far from r²SCAN here. By a sum over point charges, the charge's interaction with its copies makes the barrier too high by about 0.7 eV divided by the static permittivity, which wasn't calculated.", "On the potential's vacancy and saddle, r²SCAN found forces of 0.22 eV/Å (rms). Relaxing them in r²SCAN moved atoms by up to 0.06 Å. That took 1 step for the vacancy and 1 step for the saddle.", "The easiest path, which crosses the crystal along c, takes 0.79 eV, by a calculation that rests partly on structures which only the potential relaxed.", "The potential's own barrier has no value, since the vacancy's forms shift against each other by 0.28 eV between supercells of 48 and 288 atoms. Taken as they stand, its energies give 1.36 eV in this supercell.", "In the supercell the potential has 0.81 eV for the saddle that limits its own easiest path, and on the same structures, with no atom moved, a second potential, PET-OMat, has 0.78 eV.", "The search follows a limited number of forms and hops, and can miss a lower path. Of 14 candidate hops, 9 were followed to a saddle."]}, "run_times": {"this_property": ["The learned potential PET-MAD, relaxations and nudged elastic bands for a vacancy's hops (47 atoms, at least 9 paths, minima and saddles relaxed again with 287 atoms): 4.8 min on 16 vCPUs (AMD EPYC).", "The learned potential PET-MAD, finite-difference Hessian to precondition DFT's steps, 6 runs (47 atoms): 24 to 61 s each on 4 vCPUs, summing to 4.0 min.", "r²SCAN single point, 18 runs (47 atoms, 1 k-point, charged cell): 7 to 22 s each on 4 vCPUs, summing to 4.1 min.", "Together these used 1.8 vCPU-hours."]}}